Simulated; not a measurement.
{"formula": "YAg2CuF8", "space_group": "P-1", "property": "surface energy and work function", "of": {"face": "(0 1 1)", "termination": "half a plane of Cu, with F at 0.40 Å beneath it as cut"}, "method": {"name": "r²SCAN on a slab", "program": "dft", "known_error": "In our r²SCAN tests on four faces of Fe and Ni, work functions were 0.25 to 1.0 eV too low, and Fe's mean surface energy matched measurement; other magnets' are untested."}, "notes": ["The slab was started in the crystal's magnetic order, and no other was tried at the face.", "The surface stress is rough: in our test on one face of a metal, it went from 0.8 to 1.9 N/m with the mesh and the thickness.", "The moments are sizes, for each element's outermost atoms, however deep those lie. Each is within a sphere whose radius is about 0.4 of its atom's shortest bond, so a change in that bond at the face changes the value by that alone.", "The cut leaves half of one plane on each side, and a face that ends in a whole plane can have very different values.", "The slab is bare and stoichiometric. A learned potential (PET-OMat) chose its cut and starting positions, from which r²SCAN relaxed it, with its middle held. A reconstruction may have been missed, and no other thickness was tried.", "The remaining notes are on the crystal's structure and ground state.", "Without a U, r²SCAN can turn an insulating oxide or halide with moments into a metal.", "r²SCAN can give a metal moments that are too large, or that the real one lacks, and can choose the wrong order."], "caution": "Some of these results are doubtful; see the notes after them.", "values": {"surface_energy_J_per_m2": 0.41, "work_function_eV": 7.08, "tensile_surface_stress_averaged_over_directions_N_per_m": 1.3, "outer_atoms_move_out_from_slab_middle_A": {"Cu": -0.61}, "moment_within_spheres_of_topmost_atoms_μB": {"Cu": 0.77, "Ag": {"least": 0.03, "greatest": 0.45}}, "their_moment_within_spheres_in_the_crystal_μB": {"Cu": 0.71, "Ag": 0.31}}, "structure": {"cell": {"a": 3.895, "b": 5.316, "c": 7.86, "alpha": 87.85, "beta": 89.47, "gamma": 87.26}, "sites": [["Ag", "2i", 0.4775, 0.4789, 0.2683], ["Y", "1a", 0, 0, 0], ["Cu", "1b", 0, 0, 0.5], ["F", "2i", 0.02, 0.1332, 0.277], ["F", "2i", 0.0216, 0.3374, 0.8281], ["F", "2i", 0.3764, 0.761, 0.4673], ["F", "2i", 0.4995, 0.7859, 0.9454]], "relaxed_in": "r²SCAN", "starting_structure": "a calculated one from the Alexandria database", "slab": {"atoms": 72, "thickness_A": 13.4, "surface_cell": {"a": 7.79, "b": 9.32, "gamma": 88.9}}}, "ground_state": {"method": "r²SCAN", "program": "dft", "energy_above_hull_meV_per_atom": 68, "magnetic_order": "ferrimagnetic"}, "notes_on_the_results": {"notes": ["Relaxing forms new Cu–F bonds of 1.90 Å in place of severed ones.", "It moves Cu atoms by up to 1.4 Å, so the values are of a face that has rearranged, and may no longer end as it was cut.", "The final run, on a finer mesh than the relaxation's, leaves forces of up to 0.09 eV/Å, so the moves are rough.", "The cut breaks 5.5 Ag–F (2.23 Å) and 5.5 Cu–F (1.87 to 1.92 Å) bonds per nm², besides 11.0 Ag–F (2.62 to 2.73 Å) contacts, for the two new faces together.", "Another cut of this face gives 0.4 J/m², as the mean of its two sides.", "The remaining notes are on the crystal's structure and ground state.", "The ground state's Fermi level lies about 0.2 eV below a gap of about 1.1 eV, with 1 hole between them for every 12 atoms."]}, "run_times": {"this_property": ["The learned potential PET-OMat, first guess at the structure, which DFT may not use (12 atoms): 9 s on 4 vCPUs (Intel Xeon).", "The learned potential PET-OMat, screening and relaxations of candidate slabs, 3 runs (at most 96 atoms): from 2.3 min (1 face) to 7.6 min (13 faces) on 16 vCPUs, summing to 13 min.", "r²SCAN relaxation in a fixed cell, 6 runs (spin-polarised, cell with vacuum): from 4.8 min (48 atoms, 30 k-points, 7 steps) to 13 min (48 atoms, 36 k-points, 13 steps) on 16 vCPUs (Intel Xeon), summing to 49 min.", "r²SCAN single point, 10 runs (spin-polarised): from 1.7 min (12 atoms, 1,323 k-points) to 8.0 min (48 atoms, 81 k-points, cell with vacuum) on 16 vCPUs (Intel Xeon), summing to 45 min.", "Together these used 29 vCPU-hours.", "These runs were for 6 cuts of its faces together."]}}